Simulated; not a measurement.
{"formula": "SrCa3Rh8", "space_group": "R3m", "property": "orbital make-up of the electronic states", "method": {"name": "r²SCAN, with Löwdin's projections of the states", "program": "our DFT code", "known_error": "In our tests on 61 crystals, our DFT code and VASP agreed within 0.05 eV on a centre and 1 point on a share nine times in ten, but another choice of orbitals often changes a share by 10 to 60% of itself, and typically moves a centre by 0.1 eV, or by 0.3 for an early metal's d and 0.7 for a metal's p."}, "notes": ["Our DFT code projects the states on free atoms' orbitals, made orthogonal by Löwdin's method, and our own script averages over energy, so counts and shares are approximate.", "A shell's centre is the mean energy of the middle 80% of its filled states, over all its element's atoms, and its marks are the means around their 10% and 90% points. Its count includes its share of the bonds, so a formally empty shell has one too.", "Energies are from the Fermi level, and states are counted down to −12 eV. A shell may have gaps between its marks, so its centre is a mean and needn't be a level. Weight in a distant band can pull a mark far out, and the centre too.", "Densities of states are of both spins, and are converged to about 5%, except beside narrow peaks and in dips. Those at the Fermi level are averaged over about 0.1 eV, so beside a steep edge they take in its tail.", "The rest of the states lies in shells that aren't named, such as most elements' outer s, or in no orbital, as between the atoms. Most metals' empty p shells aren't projected on, so their neighbours' counts and shares take in part of that weight.", "The empty d shells of Sr and Ca are projected on for the shares, and not for the counts.", "The d shells of Sr and Ca are wide enough to take in part of the neighbours' states, so their weight at the Fermi level can be too high."], "caution": "The crystal's structure or ground state is in some doubt; see the notes after the results.", "structure": {"cell": {"a": 5.343, "c": 26.126}, "sites": [["Sr", "3a", 0, 0, 0], ["Ca", "3a", 0, 0, 0.1258], ["Ca", "3a", 0, 0, 0.5002], ["Ca", "3a", 0, 0, 0.6245], ["Rh", "3a", 0, 0, 0.3125], ["Rh", "3a", 0, 0, 0.8128], ["Rh", "9b", 0.1658, 0.8342, 0.3974], ["Rh", "9b", 0.1679, 0.8321, 0.8947]], "relaxed_in": "r²SCAN", "starting_structure": "a calculated one from the Alexandria database"}, "values": {"filled_shells": {"Rh 4d": {"electrons_per_atom": 8.5, "centre_eV": -2.16, "lower_mark_eV": -3.9, "upper_mark_eV": -0.5}}, "states_at_the_fermi_level_per_eV_per_atom": 0.78, "mean_states_per_eV_per_atom_in_ranges_from_the_fermi_level": {"−1.5 to 0 eV": 1.48, "−0.3 to 0 eV": 0.9, "0 to 0.3 eV": 0.79, "0 to 1.5 eV": 0.56}, "shares_at_the_fermi_level_percent": {"Rh 4d": 88, "Ca 3d": 3, "Sr 4d": 1, "the rest": 7}, "states_at_the_fermi_level_per_eV_per_atom_of_its_element": {"Sr 4d": 0.14, "Ca 3d": 0.1, "Rh 4d": 1.03}}, "ground_state": {"method": "r²SCAN", "program": "our DFT code", "energy_above_hull_meV_per_atom": 12, "magnetic_order": "ferromagnetic", "kind_of_order_is_decided_in_this_method": false}, "notes_on_the_results": {"notes": ["Within 1.5 eV of the Fermi level the density of states, per eV and atom and averaged over about 0.1 eV, is highest (2.29) at −0.65 eV. Within 1.5 eV of the Fermi level it is lowest (0.37) at +0.80 eV.", "The remaining notes are on the crystal's structure and ground state.", "The magnetic order is undecided, since the lowest states are too close to rank with confidence. DFT often gives a metal weak moments that the real one lacks, so this one's may not be real."]}, "run_times": {"this_property": ["Our DFT code, r²SCAN single point with density of states, 4 runs (24 atoms, 768-point k-mesh for the density of states, spin-polarised): from 13 min (112 k-points) to 18 min (360 k-points) on 16 vCPUs (AMD EPYC), summing to 64 min.", "Of these, the runs added for the analysis of the shells (methods run: r²SCAN) used 8.8 vCPU-hours.", "Of these, the runs added for the analysis of the Fermi level (methods run: r²SCAN) used 8.3 vCPU-hours.", "A calculation may also rest on runs that weren't added for it."]}}